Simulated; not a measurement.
{"formula": "CsKMoBr6", "space_group": "P312", "property": "band gap", "method": {"name": "HSE06, without phonons or spin–orbit coupling", "program": "dft", "known_error": "In our one test on a magnet of a 4d or 5d metal HSE06's gap was about 2 eV wider than the measured one, and in 44 magnetic insulators of 3d metals it missed by 0.7 eV on average."}, "notes": ["Whether the gap is direct is judged in the zone of the magnetic cell, which is twice as large as the crystal's primitive cell and folds its bands.", "An atomic sphere holds only a third to three quarters of a 4d or 5d ion's spin.", "The remaining notes are on the crystal's structure and ground state.", "r²SCAN+U+rVV10 can choose the wrong magnetic order, or give one to a crystal that really has none."], "caution": "The crystal's structure or ground state is in some doubt; see the notes after the results.", "values": {"band_gap_eV": 1.47, "gap_type": "indirect", "least_direct_gap_eV": 1.55, "sizes_of_the_largest_moments_within_atomic_spheres_μB": {"Mo": 1.52}}, "structure": {"cell": {"a": 7.86, "c": 6.81}, "sites": [["Cs", "1a", 0, 0, 0], ["K", "1d", "1/3", "2/3", 0.5], ["Mo", "1f", "2/3", "1/3", 0.5], ["Br", "6l", 0.4061, 0.0647, 0.7192]], "relaxed_in": "r²SCAN+U+rVV10 (U = 2.7 eV on Mo)", "starting_structure": "a calculated one from the Alexandria database"}, "ground_state": {"method": "r²SCAN+U+rVV10", "program": "dft", "energy_above_hull_meV_per_atom": 123, "band_gap_eV": 1.1, "magnetic_order": "antiferromagnetic", "kind_of_order_is_decided_in_this_method": false}, "notes_on_the_results": {"notes": ["The remaining notes are on the crystal's structure and ground state.", "The magnetic order is undecided, since the lowest states are too close to rank with confidence.", "The gap depends on the order: in r²SCAN+U+rVV10 and on the same k-points, another state, with a net moment of 2.0 μB per formula unit, has a gap that is 0.20 eV narrower.", "The gap in r²SCAN+U+rVV10 may be too narrow, but a U on Mo or W can also open a gap in a crystal that is really a metal."]}, "run_times": {"this_property": ["HSE06 single point with band energies (18 atoms, 12 k-points, bands at 3 k-points, spin-polarised): 82 s on 16 vCPUs (Intel Xeon).", "HSE06 single point with band energies (18 atoms, 12 k-points, bands at 3 k-points, spin-polarised): 76 s on 32 vCPUs (Intel Xeon).", "PBEsol+U single point, 2 runs (18 atoms, 2×2×2 k-mesh, spin-polarised): 14 s each on 4 vCPUs (Intel Xeon).", "PBEsol+U search for the lowest filling of the orbitals (18 atoms, 2×2×2 k-mesh, spin-polarised, light settings): 1.7 min on 4 vCPUs (Intel Xeon).", "Together these used 71 vCPU-minutes."]}}